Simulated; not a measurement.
{"molecule": "tmeda", "what": "How tetramethylethylenediamine ionises, takes up an electron and breaks into ions, in the gas", "formula": "C6H16N2", "smiles": "CN(C)CCN(C)C", "about": "Each species is calculated as one molecule in vacuum, in its lowest form found. Molecules are chosen to fill series, and some have never been made.", "method": {"program": "PySCF 2.15.1, with density fitting. Our own code converges most of its orbitals, by direct minimisation, moves the atoms, and does some of its sums in a faster order.", "structures": "Relaxed in ωB97X-D3(BJ) and def2-TZVP (def2-SVP on C and H past 12 atoms), with core potentials beyond Kr, and with diffuse s and p functions for an anion. Differences of its forces gave the harmonic vibrations. Hirshfeld's charges and spins rest on spherical, spin-restricted Hartree–Fock atoms in their ground configurations, with fractional fillings.", "search": "A neutral's shapes, conformers and spins were searched with the learned potential OrbMol-v2, and then with DFT. Each ion was relaxed in its likely spins, first in def2-SVP, from the neutral's structure, from forms that the potential proposed and, with up to 8 atoms, from stretched and bent ones. NMe2⁺ also started with a hydrogen moved on to the radical's N, O or S. An ion is given in the lowest form that any start reached, even if its bonds changed. Other isomers weren't searched for, and may lie lower. For tmeda⁺, a low form with other bonds that the search had passed over was then tried in ωB97M-V. Whatever its spin, such a further form is given only if, with the shared terms, it's over 0.05 eV below the first in ωB97M-V, and below it in another functional too.", "energies": "Differences of single points on those structures, with all electrons and scalar relativity (X2C), in x2c-TZVPPall with diffuse s, p and d functions (on H, x2c-TZVPall with a diffuse s). Each electronic state is the lowest found in ωB97X-D3(BJ), and the other methods start from it. Open shells are unrestricted, and so is a singlet where that was found to lower it. The main method is ωB97M-V, whose VV10 term is added after convergence, and B2GP-PLYP is a double hybrid. Each species has the spin that is lowest in ωB97M-V, unless all three other functionals put another lower. PBE0, and r²SCAN more so, tend to spread a hole or an extra electron too widely, which makes such ions too stable. An anion counts only if it holds its electron, in ωB97M-V and at its own structure, since the energy of one that doesn't depends on the basis.", "CCSD(T)": "On BHandHLYP's determinant of the same state, in x2c-QZVPPall with diffuse s to f functions (on H, x2c-TZVPPall with diffuse s and p). The empty orbitals are cut to the natural ones with fillings over about 10⁻⁴, and MP2 adds the rest. The valence is correlated, with the outer core of groups 1 to 12 and the filled d shell of groups 13 and 14. It isn't extrapolated to a complete basis.", "shared_terms": "Every method's value includes the same spin–orbit shift, from two-component X2C with Boettger's screening, in a split-valence basis, with 30% exact and 70% non-collinear Slater exchange, whose spin part is scaled where a transition metal's spin would otherwise change. In tests that scaling itself lowered a state by up to 0.14 eV (2% of an ionisation energy), and which states had it isn't recorded. The shift can also miss much of a degenerate level's lowering, which matters most in small radicals of heavy metals. Adiabatic values and thresholds are for 0 K, with the same unscaled zero-point energies. Vertical ones have none. An affinity is positive where the anion lies below the neutral.", "neutrals_whose_search_was_refined_in_PBE0-D3(BJ)_in_dft": ["tmeda", "NMe2", "CH3"]}, "checks_against_measurements": ["On 58 measured vertical ionisation energies of main-group molecules (all closed-shell, and mostly halides, hydrides and organics), ωB97M-V is off by a mean of 0.14 eV (1.3%), which passes the limit of 3% that was set beforehand, as do its trends. Its mean signed error is -0.7%, and its largest is 0.64 eV. Its differences between related molecules are 8% off, and 123 of the 123 that are clearly not zero have the right sign. The other methods' mean errors are PBE0-D3(BJ) 2.6% on 58, r²SCAN-D4 3.9% on 58, B2GP-PLYP-D3(BJ) 1.5% on 58, CCSD(T) 0.8% on 57.", "On 34 measured adiabatic ionisation energies of main-group molecules (mostly small hydrides, halides and alkyls, and none of Ga, In, Sn or Zn), ωB97M-V is off by a mean of 0.16 eV (1.6%), which passes the limit of 3% that was set beforehand, as do its trends. Its mean signed error is -1.5%, and its largest is 0.49 eV. Its differences between related molecules are 6% off, and 62 of the 63 that are clearly not zero have the right sign. The other methods' mean errors are PBE0-D3(BJ) 2.0% on 52, r²SCAN-D4 2.6% on 52, B2GP-PLYP-D3(BJ) 1.4% on 52, CCSD(T) 0.7% on 52. Cases that ωB97M-V was probably fitted to don't count for it.", "On 16 measured thresholds of dissociative ionisation (of halomethanes, three hydrides and three carbonyls), ωB97M-V is off by a mean of 0.25 eV (2.1%), which passes the limit of 3% that was set beforehand, as do its trends. Its mean signed error is -2.1%, and its largest is 0.86 eV. Its differences between related molecules are 8% off, and 20 of the 21 that are clearly not zero have the right sign. The other methods' mean errors are PBE0-D3(BJ) 0.8% on 16, r²SCAN-D4 2.1% on 16, B2GP-PLYP-D3(BJ) 4.0% on 16, CCSD(T) 1.0% on 14.", "Vertical affinities and the other thresholds have no check of their own."], "check_of_the_search": "120 of these molecules, of up to 25 atoms, were drawn at random and calculated again from other starts, with twice the search. Of 63 main-group ones, 59 kept their ionisation energies and adiabatic affinity within 0.05 eV (about 0.5% of an ionisation energy), and in 1 a value changed by over 0.2 eV or only one search found the ion. Of 57 with a transition metal, 54 kept their ionisation energies and adiabatic affinity within 0.05 eV (about 0.5% of an ionisation energy), and in none a value changed by over 0.2 eV or only one search found the ion.", "check_in_a_second_code": "Psi4 1.11 repeated ωB97M-V's single points for 56 small molecules drawn at random, from its own first guess and with no search for the electronic state. Of 99 adiabatic ionisation energies and affinities, 88 agree within 0.02 eV (about 0.2% of an ionisation energy, or 1% of an affinity), and 9 differ by over 0.1 eV. In 8 of those Psi4's total energies are the higher, as they would be if it stopped in a higher state. The median difference is 0.3 meV. ", "ionisation": {"vertical_ionisation_energy": {"eV": {"ωB97M-V": 8.14, "PBE0-D3(BJ)": 7.7, "r²SCAN-D4": 7.43, "B2GP-PLYP-D3(BJ)": 7.9, "CCSD(T)": 8.16}, "agreement": "They agree on its sign, and span 0.73 eV (9% of ωB97M-V's).", "of_which_eV": {"spin–orbit": 0.0}}, "adiabatic_ionisation_energy": {"eV": {"ωB97M-V": 7.19, "PBE0-D3(BJ)": 6.79, "r²SCAN-D4": 6.6, "B2GP-PLYP-D3(BJ)": 6.96, "CCSD(T)": 7.24}, "agreement": "They agree on its sign, and span 0.64 eV (9% of ωB97M-V's).", "of_which_eV": {"zero-point": -0.03, "spin–orbit": 0.0}}, "the_ion's_relaxation_from_the_neutral's_structure_in_ωB97M-V_eV": -0.92, "the_orbital_that_is_emptied_in_ωB97M-V": {"percent_on": {"N 2p": 69, "H 1s": 22, "C 2p": 4, "N 2s": 4}, "rms_radius_Å": 2.2, "without_that_electron_it_is_a": "doublet"}}, "attachment": {"notes": ["At the neutral's structure, tmeda⁻ isn't bound in these calculations, so no vertical affinity is given.", "No form of tmeda⁻ was found that holds its electron and lies less than 1 eV above tmeda, in ωB97X-D3(BJ) and without zero-point energy."]}, "breaking": {"a_threshold_is": "The least energy that an electron has to bring, for two parts at rest in their lowest forms. An ion can appear later than that, since no barrier or rate of breaking is calculated, and attachment happens only at the molecule's resonances, which aren't calculated either. A negative threshold means that the step gives out energy. To break a bond into neutrals or an ion pair, an electron usually has to excite the molecule first, which can take several eV more than the energy given. Only the breaks that are listed were calculated, and another, such as one within a ligand or the loss of H2 or HX, may need less.", "breaks": [{"parts": [{"species": "CH2NMe2", "name": "dimethylaminomethyl radical", "spins": {"CH2NMe2": "doublet", "CH2NMe2⁺": "singlet", "CH2NMe2⁻": "singlet"}, "in_ωB97M-V_eV": {"adiabatic ionisation energy": 5.52, "adiabatic electron affinity": -0.33}}], "thresholds": [{"bond dissociation energy at 0 K": "tmeda → CH2NMe2 + CH2NMe2", "eV": {"ωB97M-V": 2.96, "PBE0-D3(BJ)": 2.82, "r²SCAN-D4": 2.66, "B2GP-PLYP-D3(BJ)": 2.88, "CCSD(T)": 3.07}, "agreement": "They agree on its sign, and span 0.41 eV (14% of ωB97M-V's).", "of_which_eV": {"zero-point": -0.26, "spin–orbit": 0.0}}, {"dissociative ionisation": "e⁻ + tmeda → CH2NMe2⁺ + CH2NMe2 + 2 e⁻", "eV": {"ωB97M-V": 8.48, "PBE0-D3(BJ)": 8.45, "r²SCAN-D4": 8.33, "B2GP-PLYP-D3(BJ)": 8.36, "CCSD(T)": 8.53}, "agreement": "They agree on its sign, and span 0.20 eV (2% of ωB97M-V's).", "of_which_eV": {"zero-point": -0.15, "spin–orbit": 0.0}, "dissociation_energy_of_tmeda⁺_into_these_in_ωB97M-V_eV": 1.29}, {"dissociative attachment": "e⁻ + tmeda → CH2NMe2⁻ + CH2NMe2", "eV": {"ωB97M-V": 3.3, "PBE0-D3(BJ)": 3.27, "r²SCAN-D4": 3.06, "B2GP-PLYP-D3(BJ)": 3.26, "CCSD(T)": 3.28}, "agreement": "They agree on its sign, and span 0.24 eV (7% of ωB97M-V's).", "of_which_eV": {"zero-point": -0.33, "spin–orbit": 0.0}}, {"ion pair": "e⁻ + tmeda → CH2NMe2⁺ + CH2NMe2⁻ + e⁻", "eV": {"ωB97M-V": 8.81, "PBE0-D3(BJ)": 8.9, "r²SCAN-D4": 8.73, "B2GP-PLYP-D3(BJ)": 8.73, "CCSD(T)": 8.74}, "agreement": "They agree on its sign, and span 0.17 eV (2% of ωB97M-V's).", "of_which_eV": {"zero-point": -0.22, "spin–orbit": 0.0}}]}, {"parts": [{"species": "(CH3)2NCH2CH2", "spins": {"(CH3)2NCH2CH2": "doublet", "(CH3)2NCH2CH2⁺": "singlet", "(CH3)2NCH2CH2⁻": "singlet"}, "in_ωB97M-V_eV": {"adiabatic ionisation energy, to (CH3)2NCH2CH2⁺ (rearranged)": 4.66, "adiabatic electron affinity": 0.22}, "notes": ["(CH3)2NCH2CH2⁺ has 1 stretched or broken C–H bond (2.10 Å) and 1 new C–H contact at a bonding distance (1.10 Å).", "In the search's def2-SVP, the lowest form with the neutral's bonds is a singlet 3.0 eV higher, which may not be a minimum."]}, {"species": "NMe2", "name": "dimethylaminyl radical", "spins": {"NMe2": "doublet", "NMe2⁺": "singlet", "NMe2⁻": "singlet"}, "in_ωB97M-V_eV": {"adiabatic ionisation energy, to NMe2⁺ (rearranged)": 5.76, "adiabatic electron affinity": 0.47}, "notes": ["NMe2⁺ has 1 stretched or broken C–H bond (1.97 Å) and 1 new N–H contact at a bonding distance (1.02 Å).", "In the search's def2-SVP, the lowest form with the neutral's bonds is a triplet 3.2 eV higher, which may not be a minimum."]}], "thresholds": [{"bond dissociation energy at 0 K": "tmeda → (CH3)2NCH2CH2 + NMe2", "eV": {"ωB97M-V": 3.27, "PBE0-D3(BJ)": 3.1, "r²SCAN-D4": 2.85, "B2GP-PLYP-D3(BJ)": 3.19, "CCSD(T)": 3.31}, "agreement": "They agree on its sign, and span 0.46 eV (14% of ωB97M-V's).", "of_which_eV": {"zero-point": -0.33, "spin–orbit": 0.0}}, {"dissociative ionisation": "e⁻ + tmeda → (CH3)2NCH2CH2⁺ (rearranged) + NMe2 + 2 e⁻", "eV": {"ωB97M-V": 7.93, "PBE0-D3(BJ)": 7.83, "r²SCAN-D4": 7.67, "B2GP-PLYP-D3(BJ)": 7.83, "CCSD(T)": 8.0}, "agreement": "They agree on its sign, and span 0.33 eV (4% of ωB97M-V's).", "of_which_eV": {"zero-point": -0.2, "spin–orbit": 0.0}, "dissociation_energy_of_tmeda⁺_into_these_in_ωB97M-V_eV": 0.74}, {"dissociative ionisation": "e⁻ + tmeda → (CH3)2NCH2CH2 + NMe2⁺ (rearranged) + 2 e⁻", "eV": {"ωB97M-V": 9.03, "PBE0-D3(BJ)": 8.99, "r²SCAN-D4": 8.84, "B2GP-PLYP-D3(BJ)": 8.92, "CCSD(T)": 9.04}, "agreement": "They agree on its sign, and span 0.20 eV (2% of ωB97M-V's).", "of_which_eV": {"zero-point": -0.18, "spin–orbit": 0.0}, "dissociation_energy_of_tmeda⁺_into_these_in_ωB97M-V_eV": 1.84}, {"dissociative attachment": "e⁻ + tmeda → (CH3)2NCH2CH2⁻ + NMe2", "eV": {"ωB97M-V": 3.05, "PBE0-D3(BJ)": 3.02, "r²SCAN-D4": 2.78, "B2GP-PLYP-D3(BJ)": 3.05, "CCSD(T)": 3.06}, "agreement": "They agree on its sign, and span 0.28 eV (9% of ωB97M-V's).", "of_which_eV": {"zero-point": -0.37, "spin–orbit": 0.0}}, {"dissociative attachment": "e⁻ + tmeda → (CH3)2NCH2CH2 + NMe2⁻", "eV": {"ωB97M-V": 2.8, "PBE0-D3(BJ)": 2.7, "r²SCAN-D4": 2.45, "B2GP-PLYP-D3(BJ)": 2.73, "CCSD(T)": 2.8}, "agreement": "They agree on its sign, and span 0.35 eV (12% of ωB97M-V's).", "of_which_eV": {"zero-point": -0.4, "spin–orbit": 0.0}}, {"ion pair": "e⁻ + tmeda → (CH3)2NCH2CH2⁺ (rearranged) + NMe2⁻ + e⁻", "eV": {"ωB97M-V": 7.46, "PBE0-D3(BJ)": 7.43, "r²SCAN-D4": 7.27, "B2GP-PLYP-D3(BJ)": 7.37, "CCSD(T)": 7.49}, "agreement": "They agree on its sign, and span 0.22 eV (3% of ωB97M-V's).", "of_which_eV": {"zero-point": -0.27, "spin–orbit": 0.0}}]}, {"parts": [{"species": "(CH3)2NCHCH2N(CH3)2", "spins": {"(CH3)2NCHCH2N(CH3)2": "doublet", "(CH3)2NCHCH2N(CH3)2⁺": "singlet", "(CH3)2NCHCH2N(CH3)2⁻": "singlet"}, "in_ωB97M-V_eV": {"adiabatic ionisation energy": 5.12, "adiabatic electron affinity": -0.06}}, {"species": "H", "name": "hydrogen atom", "spins": {"H": "doublet", "H⁺": "singlet", "H⁻": "singlet"}, "in_ωB97M-V_eV": {"adiabatic ionisation energy": 13.45, "adiabatic electron affinity": 0.76}}], "thresholds": [{"bond dissociation energy at 0 K": "tmeda → (CH3)2NCHCH2N(CH3)2 + H", "eV": {"ωB97M-V": 3.76, "PBE0-D3(BJ)": 3.59, "r²SCAN-D4": 3.55, "B2GP-PLYP-D3(BJ)": 3.69, "CCSD(T)": 3.81}, "agreement": "They agree on its sign, and span 0.26 eV (7% of ωB97M-V's).", "of_which_eV": {"zero-point": -0.38, "spin–orbit": 0.0}}, {"dissociative ionisation": "e⁻ + tmeda → (CH3)2NCHCH2N(CH3)2⁺ + H + 2 e⁻", "eV": {"ωB97M-V": 8.88, "PBE0-D3(BJ)": 8.78, "r²SCAN-D4": 8.81, "B2GP-PLYP-D3(BJ)": 8.76, "CCSD(T)": 8.9}, "agreement": "They agree on its sign, and span 0.14 eV (2% of ωB97M-V's).", "of_which_eV": {"zero-point": -0.28, "spin–orbit": 0.0}, "dissociation_energy_of_tmeda⁺_into_these_in_ωB97M-V_eV": 1.69}, {"dissociative ionisation": "e⁻ + tmeda → (CH3)2NCHCH2N(CH3)2 + H⁺ + 2 e⁻", "eV": {"ωB97M-V": 17.21, "PBE0-D3(BJ)": 17.23, "r²SCAN-D4": 17.16, "B2GP-PLYP-D3(BJ)": 17.27, "CCSD(T)": 17.41}, "agreement": "They agree on its sign, and span 0.25 eV (1% of ωB97M-V's).", "of_which_eV": {"zero-point": -0.38, "spin–orbit": 0.0}, "dissociation_energy_of_tmeda⁺_into_these_in_ωB97M-V_eV": 10.02}, {"dissociative attachment": "e⁻ + tmeda → (CH3)2NCHCH2N(CH3)2⁻ + H", "eV": {"ωB97M-V": 3.81, "PBE0-D3(BJ)": 3.8, "r²SCAN-D4": 3.73, "B2GP-PLYP-D3(BJ)": 3.83, "CCSD(T)": 3.8}, "agreement": "They agree on its sign, and span 0.10 eV (3% of ωB97M-V's).", "of_which_eV": {"zero-point": -0.48, "spin–orbit": 0.0}}, {"dissociative attachment": "e⁻ + tmeda → (CH3)2NCHCH2N(CH3)2 + H⁻", "eV": {"ωB97M-V": 3.0, "PBE0-D3(BJ)": 3.01, "r²SCAN-D4": 2.88, "B2GP-PLYP-D3(BJ)": 3.18, "CCSD(T)": 3.09}, "agreement": "They agree on its sign, and span 0.30 eV (10% of ωB97M-V's).", "of_which_eV": {"zero-point": -0.38, "spin–orbit": 0.0}}, {"ion pair": "e⁻ + tmeda → (CH3)2NCHCH2N(CH3)2⁺ + H⁻ + e⁻", "eV": {"ωB97M-V": 8.12, "PBE0-D3(BJ)": 8.19, "r²SCAN-D4": 8.13, "B2GP-PLYP-D3(BJ)": 8.26, "CCSD(T)": 8.18}, "agreement": "They agree on its sign, and span 0.14 eV (2% of ωB97M-V's).", "of_which_eV": {"zero-point": -0.28, "spin–orbit": 0.0}}]}, {"parts": [{"species": "CH3NCH2CH2N(CH3)2", "spins": {"CH3NCH2CH2N(CH3)2": "doublet", "CH3NCH2CH2N(CH3)2⁺": "singlet", "CH3NCH2CH2N(CH3)2⁻": "singlet"}, "in_ωB97M-V_eV": {"adiabatic ionisation energy, to CH3NCH2CH2N(CH3)2⁺ (rearranged)": 4.8, "adiabatic electron affinity": 0.72}, "notes": ["CH3NCH2CH2N(CH3)2⁺ has 1 stretched or broken C–H bond (2.11 Å), 1 new N–C contact at a bonding distance (1.56 Å) and 1 new N–H contact at a bonding distance (1.02 Å).", "In the search's def2-SVP, the lowest form with the neutral's bonds is a singlet 2.8 eV higher, which may not be a minimum."]}, {"species": "CH3", "name": "methyl radical", "spins": {"CH3": "doublet", "CH3⁺": "singlet", "CH3⁻": "singlet"}, "in_ωB97M-V_eV": {"adiabatic ionisation energy": 9.74, "adiabatic electron affinity": 0.05}}], "thresholds": [{"bond dissociation energy at 0 K": "tmeda → CH3NCH2CH2N(CH3)2 + CH3", "eV": {"ωB97M-V": 3.26, "PBE0-D3(BJ)": 3.12, "r²SCAN-D4": 2.85, "B2GP-PLYP-D3(BJ)": 3.17, "CCSD(T)": 3.27}, "agreement": "They agree on its sign, and span 0.42 eV (13% of ωB97M-V's).", "of_which_eV": {"zero-point": -0.37, "spin–orbit": 0.0}}, {"dissociative ionisation": "e⁻ + tmeda → CH3NCH2CH2N(CH3)2⁺ (rearranged) + CH3 + 2 e⁻", "eV": {"ωB97M-V": 8.06, "PBE0-D3(BJ)": 7.95, "r²SCAN-D4": 7.87, "B2GP-PLYP-D3(BJ)": 7.97, "CCSD(T)": 8.05}, "agreement": "They agree on its sign, and span 0.19 eV (2% of ωB97M-V's).", "of_which_eV": {"zero-point": -0.11, "spin–orbit": 0.0}, "dissociation_energy_of_tmeda⁺_into_these_in_ωB97M-V_eV": 0.87}, {"dissociative ionisation": "e⁻ + tmeda → CH3NCH2CH2N(CH3)2 + CH3⁺ + 2 e⁻", "eV": {"ωB97M-V": 12.99, "PBE0-D3(BJ)": 13.12, "r²SCAN-D4": 13.0, "B2GP-PLYP-D3(BJ)": 12.95, "CCSD(T)": 13.08}, "agreement": "They agree on its sign, and span 0.17 eV (1% of ωB97M-V's).", "of_which_eV": {"zero-point": -0.32, "spin–orbit": 0.0}, "dissociation_energy_of_tmeda⁺_into_these_in_ωB97M-V_eV": 5.81}, {"dissociative attachment": "e⁻ + tmeda → CH3NCH2CH2N(CH3)2⁻ + CH3", "eV": {"ωB97M-V": 2.54, "PBE0-D3(BJ)": 2.5, "r²SCAN-D4": 2.22, "B2GP-PLYP-D3(BJ)": 2.47, "CCSD(T)": 2.49}, "agreement": "They agree on its sign, and span 0.32 eV (13% of ωB97M-V's).", "of_which_eV": {"zero-point": -0.44, "spin–orbit": 0.0}}, {"dissociative attachment": "e⁻ + tmeda → CH3NCH2CH2N(CH3)2 + CH3⁻", "eV": {"ωB97M-V": 3.2, "PBE0-D3(BJ)": 3.2, "r²SCAN-D4": 2.98, "B2GP-PLYP-D3(BJ)": 3.22, "CCSD(T)": 3.22}, "agreement": "They agree on its sign, and span 0.24 eV (8% of ωB97M-V's).", "of_which_eV": {"zero-point": -0.4, "spin–orbit": 0.0}}, {"ion pair": "e⁻ + tmeda → CH3NCH2CH2N(CH3)2⁺ (rearranged) + CH3⁻ + e⁻", "eV": {"ωB97M-V": 8.0, "PBE0-D3(BJ)": 8.02, "r²SCAN-D4": 8.0, "B2GP-PLYP-D3(BJ)": 8.02, "CCSD(T)": 8.0}, "agreement": "They agree on its sign, and span 0.02 eV (0% of ωB97M-V's).", "of_which_eV": {"zero-point": -0.14, "spin–orbit": 0.0}}]}, {"parts": [{"species": "(CH3)2NCH2CH2N(CH2)CH3", "spins": {"(CH3)2NCH2CH2N(CH2)CH3": "doublet", "(CH3)2NCH2CH2N(CH2)CH3⁺": "singlet", "(CH3)2NCH2CH2N(CH2)CH3⁻": "singlet"}, "in_ωB97M-V_eV": {"adiabatic ionisation energy": 5.13, "adiabatic electron affinity": -0.13}}, {"species": "H", "name": "hydrogen atom", "spins": {"H": "doublet", "H⁺": "singlet", "H⁻": "singlet"}, "in_ωB97M-V_eV": {"adiabatic ionisation energy": 13.45, "adiabatic electron affinity": 0.76}}], "thresholds": [{"bond dissociation energy at 0 K": "tmeda → (CH3)2NCH2CH2N(CH2)CH3 + H", "eV": {"ωB97M-V": 3.85, "PBE0-D3(BJ)": 3.7, "r²SCAN-D4": 3.68, "B2GP-PLYP-D3(BJ)": 3.78, "CCSD(T)": 3.9}, "agreement": "They agree on its sign, and span 0.22 eV (6% of ωB97M-V's).", "of_which_eV": {"zero-point": -0.38, "spin–orbit": 0.0}}, {"dissociative ionisation": "e⁻ + tmeda → (CH3)2NCH2CH2N(CH2)CH3⁺ + H + 2 e⁻", "eV": {"ωB97M-V": 8.98, "PBE0-D3(BJ)": 8.89, "r²SCAN-D4": 8.88, "B2GP-PLYP-D3(BJ)": 8.86, "CCSD(T)": 8.98}, "agreement": "They agree on its sign, and span 0.12 eV (1% of ωB97M-V's).", "of_which_eV": {"zero-point": -0.26, "spin–orbit": 0.0}, "dissociation_energy_of_tmeda⁺_into_these_in_ωB97M-V_eV": 1.79}, {"dissociative ionisation": "e⁻ + tmeda → (CH3)2NCH2CH2N(CH2)CH3 + H⁺ + 2 e⁻", "eV": {"ωB97M-V": 17.3, "PBE0-D3(BJ)": 17.34, "r²SCAN-D4": 17.28, "B2GP-PLYP-D3(BJ)": 17.36, "CCSD(T)": 17.5}, "agreement": "They agree on its sign, and span 0.22 eV (1% of ωB97M-V's).", "of_which_eV": {"zero-point": -0.38, "spin–orbit": 0.0}, "dissociation_energy_of_tmeda⁺_into_these_in_ωB97M-V_eV": 10.11}, {"dissociative attachment": "e⁻ + tmeda → (CH3)2NCH2CH2N(CH2)CH3⁻ + H", "eV": {"ωB97M-V": 3.98, "PBE0-D3(BJ)": 3.98, "r²SCAN-D4": 3.92, "B2GP-PLYP-D3(BJ)": 4.0, "CCSD(T)": 3.97}, "agreement": "They agree on its sign, and span 0.08 eV (2% of ωB97M-V's).", "of_which_eV": {"zero-point": -0.48, "spin–orbit": 0.0}}, {"dissociative attachment": "e⁻ + tmeda → (CH3)2NCH2CH2N(CH2)CH3 + H⁻", "eV": {"ωB97M-V": 3.08, "PBE0-D3(BJ)": 3.12, "r²SCAN-D4": 3.0, "B2GP-PLYP-D3(BJ)": 3.27, "CCSD(T)": 3.18}, "agreement": "They agree on its sign, and span 0.27 eV (9% of ωB97M-V's).", "of_which_eV": {"zero-point": -0.38, "spin–orbit": 0.0}}, {"ion pair": "e⁻ + tmeda → (CH3)2NCH2CH2N(CH2)CH3⁺ + H⁻ + e⁻", "eV": {"ωB97M-V": 8.22, "PBE0-D3(BJ)": 8.3, "r²SCAN-D4": 8.2, "B2GP-PLYP-D3(BJ)": 8.35, "CCSD(T)": 8.26}, "agreement": "They agree on its sign, and span 0.15 eV (2% of ωB97M-V's).", "of_which_eV": {"zero-point": -0.26, "spin–orbit": 0.0}}]}], "notes": ["In ωB97M-V the lowest dissociative ionisation here is e⁻ + tmeda → (CH3)2NCH2CH2⁺ (rearranged) + NMe2 + 2 e⁻, at 7.93 eV. It's the lowest in the other methods too.", "Of the thresholds given, the lowest whose ion keeps its own bonds is e⁻ + tmeda → CH2NMe2⁺ + CH2NMe2 + 2 e⁻, at 8.48 eV.", "In ωB97M-V the lowest dissociative attachment here is e⁻ + tmeda → CH3NCH2CH2N(CH3)2⁻ + CH3, at 2.54 eV. It's the lowest in the other methods too."]}, "structures": [{"species": "tmeda", "spin": "singlet", "in_ωB97X-D3(BJ)": {"parts": [{"part": "CH3", "count": 4, "distances_Å": {"C–H": [1.101, 1.102, 1.113]}, "Hirshfeld_charge_e": 0.05}, {"part": "N", "count": 2, "distances_Å": {"C–N": [1.451, 1.452, 1.454]}, "Hirshfeld_charge_e": -0.15}, {"part": "CH2", "count": 1, "distances_Å": {"C–H": [1.103, 1.115]}, "Hirshfeld_charge_e": 0.05}, {"part": "CH2", "count": 1, "distances_Å": {"C–C": 1.528, "C–H": [1.103, 1.115]}, "Hirshfeld_charge_e": 0.05}], "zero_point_energy_eV": 6.108, "atoms_Å": "C 0.000 0.000 0.000; N 1.232 0.507 0.574; C 0.984 1.256 1.793; C 1.985 1.261 -0.417; C 3.309 1.835 0.084; N 4.134 0.902 0.837; C 5.360 1.543 1.273; C 4.402 -0.331 0.118; H -0.522 -0.635 0.733; H -0.697 0.810 -0.313; H 0.224 -0.615 -0.886; H 0.395 0.636 2.486; H 0.419 2.199 1.612; H 1.936 1.497 2.286; H 2.169 0.591 -1.273; H 1.391 2.116 -0.817; H 3.117 2.705 0.733; H 3.850 2.229 -0.808; H 5.125 2.439 1.868; H 6.009 1.857 0.424; H 5.938 0.854 1.908; H 3.463 -0.870 -0.067; H 5.045 -0.978 0.734; H 4.920 -0.159 -0.853"}}, {"species": "tmeda⁺", "spin": "doublet", "⟨S²⟩_in_ωB97M-V": 0.76, "starts_relaxed": {"by the learned potential": 56, "by DFT": 3}, "in_ωB97X-D3(BJ)": {"parts": [{"part": "CH3", "count": 4, "distances_Å": {"C–H": [1.098, 1.099, 1.107]}, "Hirshfeld_charge_e": 0.19, "Hirshfeld_spin": 0.05}, {"part": "N", "count": 2, "distances_Å": {"C–N": [1.386, 1.452, 1.452]}, "Hirshfeld_charge_e": -0.03, "Hirshfeld_spin": 0.3}, {"part": "CH2", "count": 1, "distances_Å": {"C–H": [1.099, 1.099]}, "Hirshfeld_charge_e": 0.16, "Hirshfeld_spin": 0.11}, {"part": "CH2", "count": 1, "distances_Å": {"C–C": 1.678, "C–H": [1.099, 1.099]}, "Hirshfeld_charge_e": 0.16, "Hirshfeld_spin": 0.11}], "zero_point_energy_eV": 6.079, "atoms_Å": "C 0.000 0.000 0.000; N -0.763 -1.186 -0.344; C -0.079 -2.461 -0.223; C -2.146 -1.148 -0.276; C -2.674 -1.274 1.312; N -4.057 -1.236 1.379; C -4.741 0.039 1.258; C -4.820 -2.422 1.035; H -0.555 0.901 -0.292; H 0.962 -0.016 -0.532; H 0.210 0.038 1.086; H 0.884 -2.412 -0.750; H 0.123 -2.706 0.838; H -0.690 -3.258 -0.668; H -2.604 -1.998 -0.802; H -2.546 -0.191 -0.639; H -2.216 -0.424 1.837; H -2.275 -2.231 1.675; H -4.130 0.836 1.703; H -4.943 0.284 0.198; H -5.705 -0.010 1.785; H -4.265 -3.323 1.327; H -5.782 -2.406 1.568; H -5.031 -2.460 -0.051"}}], "run_times": ["ωB97X-D3(BJ) relaxations of a neutral species, with its vibrations, and its single points in four functionals and with spin–orbit coupling, and its ions at that structure, its Hartree–Fock orbitals and its dipole in small fields, in PySCF, 4 runs (20 to 24 atoms): 920 to 1,294 s each on 8 vCPUs (AMD EPYC).", "CCSD(T) in a quadruple-zeta basis, in PySCF, 13 runs (23 to 24 atoms): 800 to 8,074 s each on 32 vCPUs (AMD EPYC, Intel Xeon).", "search over the ions' shapes, conformers and spins, with the learned potential OrbMol-v2, 8 runs (4 to 24 atoms): 24 to 458 s each on 4 vCPUs (AMD EPYC).", "ωB97X-D3(BJ) relaxations of a cation, with its vibrations, and its single points in four functionals and with spin–orbit coupling, in PySCF, 5 runs (20 to 24 atoms): 522 to 1,461 s each on 8 vCPUs (AMD EPYC).", "ωB97X-D3(BJ) relaxations of an anion, in PySCF (24 atoms): 140 s on 8 vCPUs (AMD EPYC).", "search over shapes, conformers and spins, with the learned potential OrbMol-v2, 5 runs (12 to 23 atoms): 23 to 78 s each on 4 vCPUs (AMD EPYC).", "ωB97X-D3(BJ) relaxations of a neutral species, with its vibrations, and its single points in four functionals and with spin–orbit coupling, and its ions at that structure, its Hartree–Fock orbitals and its dipole in small fields, in PySCF, 5 runs (1 to 15 atoms): 6 to 741 s each on 4 vCPUs (AMD EPYC).", "CCSD(T) in a quadruple-zeta basis, in PySCF, 8 runs (12 to 15 atoms): 62 to 829 s each on 8 vCPUs (AMD EPYC, Intel Xeon).", "ωB97X-D3(BJ) relaxations of a cation, with its vibrations, and its single points in four functionals and with spin–orbit coupling, in PySCF, 5 runs (1 to 15 atoms): 4 to 373 s each on 4 vCPUs (AMD EPYC, Intel Xeon).", "ωB97X-D3(BJ) relaxations of an anion, with its vibrations, and its single points in four functionals and with spin–orbit coupling, in PySCF, 5 runs (1 to 15 atoms): 4 to 475 s each on 4 vCPUs (AMD EPYC).", "CCSD(T) in a quadruple-zeta basis, in PySCF, 9 runs (1 to 9 atoms): 4 to 250 s each on 4 vCPUs (AMD EPYC, Intel Xeon).", "ωB97X-D3(BJ) relaxations of an anion, with its vibrations, and its single points in four functionals and with spin–orbit coupling, in PySCF, 3 runs (20 to 23 atoms): 665 to 935 s each on 8 vCPUs (AMD EPYC, Intel Xeon).", "CCSD(T) in a quadruple-zeta basis, in PySCF, 6 runs (20 atoms): 570 to 11,207 s each on 16 vCPUs (AMD EPYC)."]}